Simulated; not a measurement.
{"formula": "Cr23C6", "space_group": "Fm-3m", "property": "relaxed structure and formation energy", "method": {"name": "r²SCAN", "program": "dft", "known_error": "On magnetic metals in our tests, it missed measured formation enthalpies by 0.08 eV per atom and volumes by 2% on average. Its competing phases and elements may have used any of our builds. Put on one zero, their energies agreed within 0.13 meV per atom in nine of ten, but about one magnetic run in fifty ended in another state."}, "notes": ["A learned potential took the relaxation's first steps, and DFT finished it. No distortion of lower symmetry was looked for, except any that an order of spins or orbitals brings, so the crystal may be unstable against one.", "The hull is built from a list of measured and predicted phases of these elements, in the same method. Most of those were relaxed by a learned potential and then loosely by DFT, which in a few left the potential's cell as it was.", "In our tests the cohesive energies of 22 transition metals missed by 0.4 eV per atom on average, and a compound carries its elements' errors in proportion.", "The states at the Fermi level are averaged over about 0.1 eV.", "A label such as Cr1 counts that element's sites, in the structure's order.", "Our list of phases has no other structure of this formula, so none was compared.", "r²SCAN puts the magnetic metals Cr, Fe and Co too low in energy beside many of their compounds, so one that has been made can seem unstable, most of all where that element is among its competing phases. In our tests, the formation energies of CoSb, Co₂P, Zr₂Co, HfCo₂, FeGe, FeSi and Cr₃Si lay about 0.1 to 0.2 eV per atom above measured ones, but those of Pt's alloys with Cr or Fe (CrPt₃, FePt, FePt₃ and Fe₃Pt) lay about as far below.", "r²SCAN can give a metal moments that are too large, or that the real one lacks, and can choose the wrong order."], "caution": "Some of these results are doubtful; see the notes after them.", "structure": {"cell": {"a": 10.715}, "sites": [["Cr", "4a", 0, 0, 0], ["Cr", "8c", 0.25, 0.25, 0.25], ["Cr", "32f", 0.3824, 0.3824, 0.3824], ["Cr", "48h", 0, 0.17, 0.17], ["C", "24e", 0.2733, 0, 0]], "relaxed_in": "r²SCAN", "before_relaxation": {"source": "a measured one from the Crystallography Open Database", "space_group": "Fm-3m", "cell": {"a": 10.65}, "sites": [["Cr", "4a", 0, 0, 0], ["Cr", "8c", 0.25, 0.25, 0.25], ["Cr", "32f", 0.3809, 0.3809, 0.3809], ["Cr", "48h", 0, 0.1699, 0.1699], ["C", "24e", 0.2765, 0, 0]]}}, "values": {"formation_energy_eV_per_atom": 0.092, "energy_above_hull_meV_per_atom": 95, "cohesive_energy_eV_per_atom": 4.25, "band_gap_eV": 0.0, "states_at_fermi_level_per_eV_per_atom": 0.51, "unenhanced_sommerfeld_coefficient_mJ_per_K2_per_mol_of_atoms": 1.2, "density_g_per_cm3": 6.85, "volume_Å3_per_atom": 10.61, "magnetic_order": "ferrimagnetic", "kind_of_order_is_decided_in_this_method": false, "net_moment_μB_per_formula_unit": 1.7, "dimensions_of_bonding": 3, "is_polar": false, "nearest_neighbours_Å": {"Cr–C": 2.13, "Cr–Cr": 2.42}, "neighbours": {"Cr1": "12 Cr at 2.58 Å", "Cr2": "16 Cr (4 at 2.46 and 12 at 2.94 Å)", "Cr3": "3 C at 2.13 Å and 10 Cr (1 at 2.46, 3 at 2.52 and 6 at 2.66 Å)", "Cr4": "2 C at 2.13 Å (153° apart) and 12 Cr at 2.42 to 2.94 Å", "C": "8 Cr at 2.13 Å [CCr₈ square antiprism]"}, "lowest_mixture_of_other_formulas": [{"formula": "Cr3C2", "space_group": "Pnma", "share_of_atoms": 0.517, "formation_energy_eV_per_atom": -0.004, "structure_is_from": "the Materials Project"}, {"formula": "Cr", "share_of_atoms": 0.483}], "energy_above_that_mixture_meV_per_atom": 95}, "measured": ["Measured at an unlisted temperature: a = 10.650 Å (Bowman et al., Acta Crystallographica B 28, 3102, 1972; COD 2107332). The relaxed volume is 1.8% larger. In the measured cell, the relaxed fractional coordinates put every atom within 0.04 Å of its measured place.", "Measured: band gap 0 eV (metallic, no gap).", "Measured: cohesive energy 5.02 eV per atom (cubic, atomization energy from thermochemical data at 298 K).", "Measured: density 6.99 g/cm³ (cubic, theoretical (fully dense)).", "Measured: density 6.99 g/cm³ (X-ray density).", "Measured: density 6.946 g/cm³ (D8_4).", "Measured: formation enthalpy -328.44 kJ/mol, or -0.11738 eV/atom (298 K).", "Measured: formation enthalpy -328.4 kJ/mol, or -0.1174 eV/atom (cubic, 298 K).", "Measured: formation enthalpy -364.84 kJ/mol.", "Measured: volume 10.41 Å³/atom (diffraction)."], "notes_on_the_results": {"notes": ["Through its 3 C, Cr3 shares edges with 3 Cr, and corners with 15 Cr (Cr–C–Cr 77 to 142°). Through its 2 C, Cr4 shares corners with 14 Cr (Cr–C–Cr 74 to 142°).", "The formation energy is relative to antiferromagnetic bcc Cr and graphite.", "The relaxed crystal is itself among the listed phases, one from the Materials Project, and the Materials Project or the COD lists a sample in its space group.", "The magnetic order is undecided, since most of the net moment is that of Cr spins, alone or in chains or layers, on which the other spins' couplings largely cancel, and no order was obtained that differs only in that these alternate.", "In its magnetic order, a distortion strains the crystal by up to 0.3% and shifts atoms by up to 0.07 Å, which is averaged out in the structure that is given."]}, "run_times": {"relaxation_and_ground_state": ["The learned potential PET-OMat, first guess at the structure, which DFT may not use (29 atoms): 7 s on 4 vCPUs (Intel Xeon).", "r²SCAN single point (29 atoms, 3×3×3 k-mesh, spin-polarised): 33 s on 4 vCPUs (AMD EPYC).", "r²SCAN single point, 59 runs (spin-polarised, light settings): from 32 s to 16 min (both of those: 29 atoms, 6×6×6 k-mesh) on 16 vCPUs (AMD EPYC), summing to 5.3 h.", "r²SCAN single point, 22 runs (spin-polarised, light settings): from 3.4 min to 27 min (both of those: 29 atoms, 6×6×6 k-mesh) on 32 vCPUs, summing to 3.8 h.", "r²SCAN relaxation, 4 runs (spin-polarised): from 21 s (29 atoms, 5×5×5 k-mesh, 5 steps) to 11 min (29 atoms, 5×5×5 k-mesh, 14 steps) on 16 vCPUs (AMD EPYC), summing to 19 min.", "r²SCAN single point (29 atoms, 6×6×6 k-mesh, light settings): 18 s on 4 vCPUs (AMD EPYC).", "r²SCAN single point, 17 runs (29 atoms, spin-polarised): from 12 s (6×6×6 k-mesh, light settings) to 4.4 min (7×7×7 k-mesh) on 16 vCPUs (AMD EPYC), summing to 24 min.", "r²SCAN single point, with its SCF unconverged, 6 runs (spin-polarised, light settings): from 10 min (29 atoms, 5×5×5 k-mesh) to 28 min (29 atoms, 6×6×6 k-mesh) on 16 vCPUs (AMD EPYC), summing to 1.7 h.", "r²SCAN relaxation (29 atoms, 5×5×5 k-mesh, spin-polarised, 15 steps): 54 min on 16 vCPUs (AMD EPYC).", "r²SCAN single point with band energies, 2 runs (29 atoms, 7×7×7 k-mesh, spin-polarised): 5.4 min (bands at 210 k-points) and 5.7 min (bands at 211 k-points) on 16 vCPUs (AMD EPYC).", "Together these used 261 vCPU-hours."]}}